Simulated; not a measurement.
{"formula": "NiTeSe", "space_group": "P3m1", "property": "plasma frequency and Fermi velocity", "method": {"name": "r²SCAN+rVV10", "program": "The DFT code and BoltzTraP2 26.3.1", "known_error": "In our tests on 28 metals, its plasma frequencies missed the measured ones by 13% in the median and were mostly too high, most of all in the magnets Fe and FeSn, at 1.7 and 2.6 times the measured."}, "notes": ["BoltzTraP2 interpolated the bands from 372 irreducible k-points. The sums over the Fermi surface are at 300 K, without spin–orbit coupling. The plasma frequency is Drude's, unscreened. All electrons are taken to have one mean free path λ, which isn't calculated. Correlations that make electrons heavier are left out."], "values": {"plasma_frequency_eV": 4.52, "rms_fermi_velocity_1e5_m_per_s": 6.23, "resistivity_times_mean_free_path_1e-16_ohm_m2": 16.1, "lowest_plasma_frequency_eV": 4.41, "highest_plasma_frequency_eV": 4.57, "resistivity_times_mean_free_path_along_best_axis_1e-16_ohm_m2": 15.9, "resistivity_times_mean_free_path_along_worst_axis_1e-16_ohm_m2": 16.1}, "structure": {"cell": {"a": 3.704, "c": 5.085}, "sites": [["Ni", "1a", 0, 0, 0], ["Te", "1b", "1/3", "2/3", 0.2672], ["Se", "1c", "2/3", "1/3", 0.772]], "relaxed_in": "r²SCAN+rVV10", "starting_structure": "a calculated one from the Materials Project"}, "ground_state": {"method": "r²SCAN+rVV10", "program": "dft", "energy_above_hull_meV_per_atom": 7, "magnetic_order": "none"}, "notes_on_the_results": {"notes": ["The plasma frequency is 4.57 eV in the ab plane and 4.41 along c, with a root mean square of 4.52. On their own k-mesh, these sums have 0.41 states per eV and atom at the Fermi level.", "The resistivity times λ is 16.1 × 10⁻¹⁶ Ω m² in the ab plane and 15.9 along c, with a harmonic mean of 16.1."]}, "run_times": {"this_property": ["r²SCAN+rVV10 single point with band energies, 3 runs (3 atoms, 864 k-points): from 11 s (bands at 161 k-points) to 21 s (bands at 320 k-points) on 4 vCPUs (AMD EPYC), summing to 49 s.", "BoltzTraP2, band interpolation and Boltzmann transport, 2 runs (3 atoms, 5 bands): 11 s (372 irreducible k-points) and 13 s (161 irreducible k-points) on 4 vCPUs (AMD EPYC).", "Together these used 4.9 vCPU-minutes."]}}